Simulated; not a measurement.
{"formula": "Ba5Co5O14", "space_group": "C2", "property": "pair of antisites", "of": {"defect": "Ba and Co on each other's sites", "charge": 0}, "method": {"name": "r²SCAN+U (U = 2.3 eV on Co) supercell, relaxed in a fixed cell", "program": "dft", "known_error": "It wasn't checked against measurement; in our tests larger cells changed it by up to 0.52 eV, and may change it by more where the two atoms aren't neighbours or leave their sites."}, "notes": ["Only the neutral defect was calculated, though in a crystal with a gap a charged one may cost less.", "An element's sites are numbered in the order in which the structure lists them.", "The remaining notes are on the crystal's structure and ground state.", "In our tests on oxides, the gap in r²SCAN with a U missed measured ones by 0.5 eV on average, and was about as often too wide as too narrow.", "r²SCAN+U can choose the wrong magnetic order, or give one to a crystal that really has none.", "With a U, an order of the d orbitals can distort a crystal far more than it really does."], "caution": "Some of these results are doubtful; see the notes after them.", "structure": {"cell": {"a": 9.828, "b": 5.663, "c": 11.868, "beta": 90.02}, "sites": [["Ba", "2a", 0, 0, 0], ["Ba", "4c", 0.1661, 0.4843, 0.7713], ["Ba", "4c", 0.1678, 0.4814, 0.4195], ["Co", "2b", 0, 0.9814, 0.5], ["Co", "4c", 0.0025, 0.9827, 0.2916], ["Co", "4c", 0.1672, 0.4839, 0.1388], ["O", "4c", 0.0712, 0.2004, 0.6009], ["O", "4c", 0.0707, 0.763, 0.6019], ["O", "4c", 0.0798, 0.2315, 0.1981], ["O", "4c", 0.08, 0.7446, 0.191], ["O", "4c", 0.1485, 0.981, 0.3967], ["O", "4c", 0.1643, 0.9862, 0.8011], ["O", "4c", 0.168, 0.4636, 0.9928]], "relaxed_in": "r²SCAN+U (U = 2.3 eV on Co)", "starting_structure": "a calculated one from the Materials Project"}, "values": {"energy_to_exchange_two_nearby_atoms_eV": null}, "ground_state": {"method": "r²SCAN+U", "program": "dft", "energy_above_hull_meV_per_atom": 2, "magnetic_order": "ferrimagnetic", "kind_of_order_is_decided_in_this_method": false}, "notes_on_the_results": {"notes": ["Those differ slightly, which adds to the error of any difference between the runs, and can by itself fail a check.", "Its energy isn't settled. With both atoms back on their own sites, the supercell doesn't return to the crystal's state, but stays 0.92 eV above it. It changes how the orbitals are filled over 5.0 Å away, so the supercell has left the crystal's state. A pair that lies 2.86 eV above the cheapest fails a check. With both atoms back on their own sites, the supercell doesn't return to the crystal's state, but stays 0.33 eV above it. In a supercell of 96 atoms that repeats every 11.3 Å, the calculation gave 3.94 eV for the exchange of Ba1–Co3 (3.59 Å). Relaxed again without the swap, the supercell stays 0.92 eV above the undistorted crystal, so the swap is set against the undistorted one, with only 0.05 eV taken off for that. The cell's net moment changed by −6.00 μB. A lone swap's energy in this crystal may be very different, so nothing here counts as a value. A learned potential (PET-OMat) gave DFT its first guess. Ba2–Co2 (3.34 Å), Ba2–Co2 (3.37 Å), Ba2–Co2 (3.36 Å), Ba3–Co1 (3.40 Å) and Ba3–Co1 (3.41 Å) don't count, since on relaxing one of the two atoms goes back to its own site.", "The remaining notes are on the crystal's structure and ground state.", "The crystal's relaxation began in space group P-3m1 with 24 atoms in the primitive cell, and didn't keep that symmetry.", "The magnetic order is undecided, since the lowest states are too close to rank with confidence."]}, "run_times": {"this_property": ["The learned potential PET-OMat, relaxations of a supercell with an antisite pair, 2 runs (96 atoms): 1.9 min (17 defect positions) and 2.8 min (8 defect positions) on 16 vCPUs.", "r²SCAN+U relaxation in a fixed cell, 28 runs (96 atoms, 6 k-points, spin-polarised): from 3.6 min (6 steps) to 31 min (36 steps) on 16 vCPUs (AMD EPYC), summing to 6.2 h.", "r²SCAN+U single point, 17 runs (spin-polarised): from 31 s (24 atoms, 72 k-points) to 16 min (96 atoms, 18 k-points) on 16 vCPUs (AMD EPYC), summing to 92 min.", "r²SCAN+U single point (24 atoms, 24 k-points, spin-polarised): 51 s on 4 vCPUs (AMD EPYC).", "r²SCAN+U relaxation in a fixed cell, with its SCF unconverged, 2 runs (96 atoms, 6 k-points, spin-polarised): 16 min each on 16 vCPUs (AMD EPYC).", "r²SCAN+U relaxation in a fixed cell, 2 runs (96 atoms, 6 k-points, spin-polarised): 3.0 h (11 steps) and 3.0 h (12 steps) on 32 vCPUs (AMD EPYC).", "r²SCAN+U relaxation in a fixed cell (96 atoms, 6 k-points, spin-polarised, 5 steps): 41 min on 16 vCPUs (AMD EPYC).", "r²SCAN+U single point, 2 runs (96 atoms, 6 k-points, spin-polarised): 16 to 22 min each on 16 vCPUs (AMD EPYC).", "r²SCAN+U single point, 4 runs (96 atoms, 6 k-points, spin-polarised): 23 to 39 min each on 32 vCPUs (AMD EPYC), summing to 2.0 h.", "r²SCAN+U single point, with its SCF unconverged, 4 runs (96 atoms, 6 k-points, spin-polarised): 18 to 21 min each on 16 vCPUs (AMD EPYC), summing to 76 min.", "Together these used 432 vCPU-hours.", "Its runs, timed or not, include those on the perfect crystal."]}}